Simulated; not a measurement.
{"formula": "K2AuH3", "space_group": "C2/c", "property": "relaxed structure and formation energy", "method": {"name": "r²SCAN", "program": "dft", "known_error": "On compounds other than oxides and halides in our tests, it missed measured formation enthalpies by 0.06 eV per atom and volumes by 1.6% on average. Its competing phases and elements may have used any of our builds. Put on one zero, their energies agreed within 0.13 meV per atom in nine of ten, but about one magnetic run in fifty ended in another state."}, "notes": ["The values with spin–orbit coupling rest on a further run, with no atom moved. All the others leave it out.", "The hull is built from a list of measured and predicted phases of these elements, in the same method. Most of those were relaxed by a learned potential and then loosely by DFT, which in a few left the potential's cell as it was.", "In our tests the cohesive energies of 22 transition metals missed by 0.4 eV per atom on average, and a compound carries its elements' errors in proportion.", "The formation energy leaves out zero-point energy, which matters with so much hydrogen.", "A label such as H1 counts that element's sites, in the structure's order.", "The formation energy is relative to bcc K, fcc Au and H₂ molecules.", "Our list of phases has no other structure of this formula, so none was compared.", "The gap in r²SCAN is typically 20 to 30% too narrow, by our tests."], "structure": {"cell": {"a": 10.825, "b": 6.853, "c": 7.443, "beta": 119.96}, "sites": [["K", "8f", 0.1636, 0.1706, 0.1851], ["Au", "4e", 0, 0.5586, 0.25], ["H", "4e", 0, 0.8403, 0.25], ["H", "8f", 0.166, 0.4922, 0.9356]], "relaxed_in": "r²SCAN", "before_relaxation": {"source": "a calculated one from the Alexandria database", "space_group": "C2/c", "cell": {"a": 10.878, "b": 6.764, "c": 7.399, "beta": 119}, "sites": [["K", "8f", 0.1611, 0.1645, 0.187], ["Au", "4e", 0, 0.5669, 0.25], ["H", "4e", 0, 0.8504, 0.25], ["H", "8f", 0.1652, 0.4931, 0.9327]]}}, "values": {"formation_energy_eV_per_atom": -0.265, "energy_above_hull_meV_per_atom": 36, "cohesive_energy_eV_per_atom": 2.29, "band_gap_eV": 1.37, "gap_is_direct": false, "least_direct_gap_eV": 1.41, "density_g_per_cm3": 3.86, "volume_Å3_per_atom": 19.93, "magnetic_order": "none", "formation_energy_with_spin_orbit_eV_per_atom": -0.268, "band_gap_with_spin_orbit_eV": 1.34, "least_direct_gap_with_spin_orbit_eV": 1.38, "dimensions_of_bonding": 3, "is_polar": false, "nearest_neighbours_Å": {"Au–H": 1.67, "K–H": 2.67}, "neighbours": {"K": "6 H at 2.67 to 3.06 Å", "Au": "3 H (2 at 1.67 and 1 at 1.93 Å) [AuH₃, flat, with angles of 102 and 156°]", "H1": "1 Au at 1.93 Å and 4 K (2 at 2.81 and 2 at 3.06 Å)", "H2": "1 Au at 1.67 Å and 4 K at 2.67 to 2.96 Å"}, "shortest_distances_of_other_pairs_Å": {"K–Au": 3.36, "K–K": 3.79, "Au–Au": 3.81}, "lowest_mixture_of_other_formulas": [{"formula": "KAuH2", "space_group": "P4/mbm", "share_of_atoms": 0.667, "formation_energy_eV_per_atom": -0.306, "structure_is_from": "our own calculations"}, {"formula": "KH", "space_group": "Fm-3m", "share_of_atoms": 0.333, "formation_energy_eV_per_atom": -0.292, "structure_is_from": "the Materials Project"}], "energy_above_that_mixture_meV_per_atom": 36}, "notes_on_the_results": {"notes": ["DFT reaches this structure both by itself and after a learned potential has taken the relaxation's first steps. No distortion of lower symmetry was looked for, except any that an order of spins or orbitals brings, so the crystal may be unstable against one.", "No moments survive from a start with parallel spins.", "The band gap is indirect, from a point near k = (1, 0.15, 0) to the zone-boundary point k = (1, 0, 0). At their nearest, the two edges' k-points lie 0.14 Å⁻¹ apart. The least direct gap lies at the zone-boundary point k = (1, 0, 0). Here k is in the reciprocal axes of the conventional cell."]}, "run_times": {"relaxation_and_ground_state": ["The learned potential PET-MAD, first guess at the structure, which DFT may not use (12 atoms): 20 s on 4 vCPUs (Intel Xeon).", "r²SCAN single point, 4 runs (12 atoms): from 10 s (160 k-points) to 16 s (45 k-points, spin-polarised) on 4 vCPUs, summing to 52 s.", "r²SCAN relaxation, 2 runs (12 atoms): 7 s (24 k-points, 5 steps) and 28 s (45 k-points, 8 steps) on 4 vCPUs.", "r²SCAN single point with band energies (12 atoms, 45 k-points, bands at 103 k-points): 6 s on 16 vCPUs (AMD EPYC).", "r²SCAN single point with band energies, 2 runs (12 atoms, 45 k-points): 8 s (bands at 27 k-points) and 20 s (bands at 30 k-points) on 4 vCPUs.", "r²SCAN+SOC single point with band energies (12 atoms, 24 k-points, bands at 13 k-points): 6 s on 16 vCPUs (AMD EPYC).", "Together these used 12 vCPU-minutes."]}}